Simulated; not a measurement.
{"series": "A molecule breaks one of a surface atom's bonds (the proton's relay: none; the surface: amorphous Si₂N₂O with 1.7 NH₂, 3.4 OH and 3.4 NH per nm²; the site: 2; the bond: to NH₂; the atom's end groups: (NH₂); the atom's bonds to the solid: 3)", "what_changes": "the etchant", "about": "These values are gathered from the members' own records, and the series may have further members that aren't given here. A pair of members is compared in the methods that have both. The methods disagree on it if two put it in opposite orders, each by more than any stated margin, and it's otherwise too close to tell if one is within that margin. Signs are counted likewise. A percentage is null where the mean size is within the margin. Agreement between methods doesn't show that they're right.", "quantities": [{"quantity": "the barrier from the lowest earlier minimum on the surface to the saddle, in eV"}, {"quantity": "the largest rise on the whole way from the reactants to the products, any desorption included, in eV"}, {"quantity": "the saddle's energy from the gas, in eV", "methods_and_checks": ["Plane-wave PAW DFT on slabs in VASP 6.6.1, with no zero-point terms. A learned potential proposed the structures, r²SCAN+rVV10 converged them, and any other method is a single point on those. Where 17 saddles from the same search were set against experiments, mostly for small molecules on silicon and metals, r²SCAN+rVV10's energy from the gas was off by 0.38 eV on average (70% of their mean size), and too low in 16. Against seven measured activation energies of eliminations from silanes, halodisilanes and germanes in the gas, r²SCAN+rVV10 with zero-point terms was off by 0.18 eV on average (8%), and missed our mark on the changes between like reactions (0.28 eV off, or about 100% of their mean size). On those molecules ωB97M-V (7%) and CCSD(T) (5%) met our marks. The highest step of one atom's removal didn't predict the measured activation energies of eight whole etches of Si and SiO₂, and missed our mark. Three of those, all by halogens or their atoms, had a stage for which no path to a stable product was found, and the other five were off by 0.8 eV on average (about 80%). These checks, and any counts of repeated searches, are from calculations in our DFT code, another code. The quickest 26 of 28 steps that were searched afresh in both codes had the same sort of outcome, though in one a search found only a part of the path. Their r²SCAN+rVV10 barriers and other energies differed by a mean 0.018 eV (under 2%), and by at most 0.05 eV but for two reaction energies (0.13 and 0.28 eV), whose searches probably found different products. The other 2 weren't compared. RPBE has no dispersion term, so can put a state that dispersion binds, as it does a large adsorbed molecule, far too high. The methods' agreement is therefore also counted without it."], "members": [{"member": "HCl", "note": "Its own record lists a doubt. Its path starts with one bond already parted, for which no saddle was located. In its adsorbed complex a proton is shared or has passed to a base.", "r²SCAN+rVV10": -0.15, "HSE06-D3(BJ)": -0.11, "rev-vdW-DF2": -0.19, "RPBE": 0.4}, {"member": "HF", "note": "Its own record lists a doubt.", "r²SCAN+rVV10": -0.41, "HSE06-D3(BJ)": -0.24, "rev-vdW-DF2": -0.38, "RPBE": 0.13}, {"member": "H₂O", "note": "Its own record lists a doubt.", "r²SCAN+rVV10": 0.45, "HSE06-D3(BJ)": 0.58, "rev-vdW-DF2": 0.41, "RPBE": 0.98}], "agreement": {"margin": 0.03, "all methods but RPBE": {"on_each_member's_sign": {"agree": 3, "disagree": 0}, "on_each_pair's_order": {"agree": 3, "disagree": 0}}, "all methods": {"on_each_member's_sign": {"agree": 1, "disagree": 2}, "on_each_pair's_order": {"agree": 3, "disagree": 0}}, "HSE06-D3(BJ) against r²SCAN+rVV10": {"on_each_member's_sign": {"agree": 3, "disagree": 0}, "on_each_pair's_order": {"agree": 3, "disagree": 0}, "mean_difference": 0.113, "mean_absolute_difference_as_percent_of_the_mean_size": 33.7, "mean_absolute_difference_in_changes_between_members_as_percent_of_their_mean_size": 15.1}, "rev-vdW-DF2 against r²SCAN+rVV10": {"on_each_member's_sign": {"agree": 3, "disagree": 0}, "on_each_pair's_order": {"agree": 3, "disagree": 0}, "mean_difference": -0.0167, "mean_absolute_difference_as_percent_of_the_mean_size": 10.9, "mean_absolute_difference_in_changes_between_members_as_percent_of_their_mean_size": 8.1}, "RPBE against r²SCAN+rVV10": {"on_each_member's_sign": {"agree": 1, "disagree": 2}, "on_each_pair's_order": {"agree": 3, "disagree": 0}, "mean_difference": 0.54, "mean_absolute_difference_as_percent_of_the_mean_size": 160.4, "mean_absolute_difference_in_changes_between_members_as_percent_of_their_mean_size": 2.3}}}, {"quantity": "the adsorption energy, in eV"}, {"quantity": "the reaction energy, in eV", "methods_and_checks": ["Plane-wave PAW DFT on slabs in VASP 6.6.1, with no zero-point terms. A learned potential proposed the structures, r²SCAN+rVV10 converged them, and any other method is a single point on those. Where 17 saddles from the same search were set against experiments, mostly for small molecules on silicon and metals, r²SCAN+rVV10's energy from the gas was off by 0.38 eV on average (70% of their mean size), and too low in 16. Against seven measured activation energies of eliminations from silanes, halodisilanes and germanes in the gas, r²SCAN+rVV10 with zero-point terms was off by 0.18 eV on average (8%), and missed our mark on the changes between like reactions (0.28 eV off, or about 100% of their mean size). On those molecules ωB97M-V (7%) and CCSD(T) (5%) met our marks. The highest step of one atom's removal didn't predict the measured activation energies of eight whole etches of Si and SiO₂, and missed our mark. Three of those, all by halogens or their atoms, had a stage for which no path to a stable product was found, and the other five were off by 0.8 eV on average (about 80%). These checks, and any counts of repeated searches, are from calculations in our DFT code, another code. The quickest 26 of 28 steps that were searched afresh in both codes had the same sort of outcome, though in one a search found only a part of the path. Their r²SCAN+rVV10 barriers and other energies differed by a mean 0.018 eV (under 2%), and by at most 0.05 eV but for two reaction energies (0.13 and 0.28 eV), whose searches probably found different products. The other 2 weren't compared. RPBE has no dispersion term, so can put a state that dispersion binds, as it does a large adsorbed molecule, far too high. The methods' agreement is therefore also counted without it."], "members": [{"member": "HCl", "note": "Its own record lists a doubt. In its adsorbed complex a proton is shared or has passed to a base.", "r²SCAN+rVV10": -0.41, "HSE06-D3(BJ)": -0.44, "rev-vdW-DF2": -0.4, "RPBE": -0.43}, {"member": "HF", "note": "Its own record lists a doubt.", "r²SCAN+rVV10": -0.92, "RPBE": -0.94}, {"member": "H₂O", "note": "Its own record lists a doubt. It's to the lowest product found. The path's own is -0.40 eV in r²SCAN+rVV10.", "r²SCAN+rVV10": -0.5, "HSE06-D3(BJ)": -0.45, "rev-vdW-DF2": -0.45, "RPBE": -0.48}]}]}